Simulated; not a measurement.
{"formula": "AuZn11In", "space_group": "C2/m", "property": "optical response and colour of a metal", "method": {"name": "r²SCAN", "program": "dft", "known_error": "In our tests on 21 metals, its reflectance near 633 nm missed the measured one by 4 percentage points in the median, but by 19 to 28 in copper, TiN and AuAl₂, and in an earlier test by 38 in VN."}, "notes": ["The spectrum is that of independent particles, without local fields or spin–orbit coupling. The free electrons' damping isn't calculated, but taken as 0.1 eV. The transitions between bands are smeared by 0.1 eV, and their lifetimes, which would smooth peaks and dips, are left out.", "A reflectance is a flat surface's at normal incidence, and the colour is that of its mirror reflection in daylight. They and ε are means over polarisations. The film is free-standing and has that mean ε, and the sunlight is AM1.5G. The sphere is far smaller than the wavelength, and a value for a range is a mean over photon energy.", "The lowest plasmon is taken as the first energy at which ε₁ rises through zero with an ε₂ under 2, or under 5 if that zero is sharp. The strongest peak of energy loss can lie far higher. Over 8 eV ε₁ often grazes zero, so the plasmon can be many eV wide, and another zero could have counted. Its energy hasn't been tested against measurement."], "structure": {"cell": {"a": 5.107, "b": 13.213, "c": 6.485, "beta": 108.19}, "sites": [["Au", "2a", 0, 0, 0], ["Zn", "2b", 0, 0.5, 0], ["Zn", "4f", 0.25, 0.25, 0.5], ["Zn", "8j", 0.1127, 0.1158, 0.7189], ["Zn", "8j", 0.1529, 0.3211, 0.8562], ["In", "2d", 0, 0.5, 0.5]], "relaxed_in": "r²SCAN", "starting_structure": "a calculated one from the Alexandria database"}, "values": {"unscreened_plasma_energy_of_free_electrons_eV": 6.75, "least_unscreened_plasma_energy_over_polarisations_eV": 6.6, "polarisation_of_plasmon_and_onset": "none, as they are those of the mean ε", "lowest_plasmon_eV": 11.62, "interband_onset_eV": null, "reflectance_percent": {"450 nm": 84, "550 nm": 84, "633 nm": 84, "650 nm": 83}, "permittivity_at_633_nm": {"ε1": -37, "ε2": 28}, "interband_ε2": {"0.5 eV": 164, "0.75 eV": 120, "1 eV": 89, "1.25 eV": 60, "1.5 eV": 47, "2 eV": 26, "3 eV": 8.1, "5 eV": 1.9}, "plasmonic_quality_−ε1/ε2_at_633_nm": 1.4, "colour_CIELAB": {"L*": 93, "a*": 0, "b*": 0, "C*": 0}, "sunlight_absorbed_by_an_opaque_piece_percent": 16, "daylight_through_a_10_nm_film_percent": 12, "width_of_hyperbolic_range_eV": 0.0, "absorption_of_a_small_sphere_in_water_um2_per_um3": {"400 to 700 nm": 5.5, "700 to 1350 nm": 1.5}, "mean_interband_ε2_from_800_to_2500_nm": 90}, "ground_state": {"method": "r²SCAN", "program": "dft", "energy_above_hull_meV_per_atom": 82, "magnetic_order": "none"}, "notes_on_the_results": {"notes": ["The free electrons' plasma energy is 6.75 eV (6.9 at 35° from c, 6.8 along b and 6.6 at 53° from a). With the transitions between bands, the lowest plasmon lies at 11.62 eV, where the mean ε₁ rises through zero and ε₂, with the free electrons' part, is 0.92.", "The mean ε₂ of the transitions between bands is already over 1 at 0.3 eV, the lowest energy that is looked at, so no onset is given. A clear window, in which it stays under 1 just above the plasmon, is looked for only where the plasmon lies under 5 eV.", "At 633 nm, depending on the polarisation, the reflectance runs from 82 to 85%, a contrast of 2 points by the unrounded values.", "The absorption of a small sphere of it in water has no strong, clear peak between 0.5 and 5 eV, but rises to 118 μm² per μm³ by 5 eV. The sphere's plasmon needs ε₁ near −3.5 and a small ε₂."]}, "run_times": {"this_property": ["r²SCAN single point with independent-particle optics (13 atoms, 320 k-points, 148 bands, k·p interpolation between the k-points): 62 s on 16 vCPUs (AMD EPYC)."]}}